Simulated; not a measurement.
{"formula": "RaAmTa2O7", "space_group": "Immm", "property": "relaxed structure and formation energy", "method": {"name": "r²SCAN", "program": "dft", "known_error": "On compounds of Pa to Cm in our tests, with or without rVV10, it missed over 50 measured formation enthalpies by 0.07 to 0.08 eV per atom and 147 volumes by 2.2% on average."}, "notes": ["DFT took every step of the relaxation. No distortion of lower symmetry was looked for, except any that an order of spins or orbitals brings, so the crystal may be unstable against one.", "The values with spin–orbit coupling rest on a further run, with no atom moved and the spins started along c. All the others leave it out. With Pa to Cm we haven't tested the coupling's effect on the formation energy against measurement, and it can differ much between functionals and between programs.", "The hull is built from a list of measured and predicted phases of these elements, in the same method. Most of those were relaxed by a learned potential and then loosely by DFT, which in a few left the potential's cell as it was.", "In our tests the cohesive energies of 22 transition metals missed by 0.4 eV per atom on average, and a compound carries its elements' errors in proportion.", "In our tests the cohesive energies of Th to Cm missed by up to 1 eV per atom.", "The density takes Am's mass number as 243.", "A label such as Am1 counts that element's sites, in the structure's order.", "The formation energy is relative to bcc Ra, distorted double hcp Am (antiferromagnetic in r²SCAN, unlike the real metal), bcc Ta and O₂ molecules.", "Our list of phases has no other structure of this formula, so none was compared.", "Nearly all the compounds of Am and Ra from which the hull is built are copies of like elements' compounds, so a missing competing phase is likelier than usual.", "A partly filled 5f shell has several states in r²SCAN, and a calculation can end in one that is up to 0.1 eV per atom above the lowest, with another gap and another ranking of the magnetic orders. In our tests against measurement, r²SCAN bound trivalent americium too weakly, by about 0.8 eV for each Am atom, and tetravalent by 0.4. So it can make americium divalent where it really isn't.", "The moments on americium are the spins alone, without the orbital moment. In trivalent americium, the usual kind, the orbital moment cancels the spin, so americium may really have no moment.", "Radium and americium have no stable isotopes, so this crystal is radioactive.", "r²SCAN puts the filled 5f levels of americium too high and the empty ones too low, which can close a gap.", "Without a U, r²SCAN can turn an insulating oxide or halide with moments into a metal.", "r²SCAN can give a metal moments that are too large, or that the real one lacks, and can choose the wrong order."], "values": {"formation_energy_eV_per_atom": -3.225, "energy_above_hull_meV_per_atom": 0, "cohesive_energy_eV_per_atom": 6.82, "band_gap_eV": 0.0, "states_at_fermi_level_per_eV_per_atom": null, "unenhanced_sommerfeld_coefficient_mJ_per_K2_per_mol_of_atoms": null, "density_g_per_cm3": 9.59, "volume_Å3_per_atom": 14.84, "magnetic_order": "antiferromagnetic", "net_moment_μB_per_formula_unit": 0.0, "formation_energy_with_spin_orbit_eV_per_atom": -3.217, "band_gap_with_spin_orbit_eV": 0.0, "states_at_fermi_level_with_spin_orbit_per_eV_per_atom": null, "dimensions_of_bonding": 3, "is_polar": false, "nearest_neighbours_Å": {"Ta–O": 1.86, "Am–O": 2.56, "Ra–O": 2.77}, "neighbours": {"Ra": "7 O (6 at 2.77 and 1 at 3.15 Å) [2 more O at 3.66 Å]", "Am1 and Am2": "12 O (8 at 2.56 to 2.69 and 4 at 3.02 to 3.05 Å) [distorted AmO₁₂ cuboctahedron]", "Ta": "6 O at 1.86 to 2.11 Å [TaO₆ octahedron, uneven bonds, angles 83 to 97°]", "O1": "2 Ta at 2.11 Å (161° apart) and 4 Am (2 at 2.59 and 2 at 3.05 Å)", "O2": "2 Ta at 1.99 Å (169° apart), 2 Am at 3.02 Å and 1 Ra at 3.15 Å", "O3 and O4": "2 Ta at 2.02 Å (152 to 166° apart) and 2 Am at 2.56 to 2.69 Å", "O5": "1 Ta at 1.86 Å and 3 Ra at 2.77 Å"}, "shortest_distances_of_other_pairs_Å": {"Am–Ta": 3.49, "Ra–Ta": 3.87, "Ta–Ta": 3.92, "Am–Am": 3.94}, "lowest_mixture_of_other_formulas": [{"formula": "Am2Ta2O7", "space_group": "Cmcm", "share_of_atoms": 0.448, "formation_energy_eV_per_atom": -3.175, "structure_is_by_analogy": true}, {"formula": "Ra5Ta4O15", "space_group": "P-3m1", "share_of_atoms": 0.301, "formation_energy_eV_per_atom": -3.222, "structure_is_by_analogy": true}, {"formula": "Ra3Ta5O15", "space_group": "P4/mbm", "share_of_atoms": 0.216, "formation_energy_eV_per_atom": -3.214, "structure_is_by_analogy": true}, {"formula": "Am3TaO7", "space_group": "Cmcm", "share_of_atoms": 0.035, "formation_energy_eV_per_atom": -3.294, "structure_is_by_analogy": true}], "energy_above_that_mixture_meV_per_atom": -24}, "structure": {"cell": {"a": 4.011, "b": 7.876, "c": 20.67}, "sites": [["Ra", "4i", 0, 0, 0.2382], ["Am", "2a", 0, 0, 0], ["Am", "2d", 0.5, 0, 0.5], ["Ta", "8l", 0, 0.251, 0.3994], ["O", "4h", 0, 0.208, 0.5], ["O", "4i", 0, 0, 0.3905], ["O", "4j", 0.5, 0, 0.0767], ["O", "8l", 0, 0.2494, 0.0887], ["O", "8l", 0, 0.295, 0.3109]], "relaxed_in": "r²SCAN", "before_relaxation": {"source": "a guess, made by putting other elements into another crystal's structure, with its cell estimated from like compounds, by learned potentials and a fit to DFT's volumes", "space_group": "Immm", "cell": {"a": 4.019, "b": 7.891, "c": 20.462}, "sites": [["Ra", "4i", 0, 0, 0.2378], ["Am", "2a", 0, 0, 0], ["Am", "2d", 0.5, 0, 0.5], ["Ta", "8l", 0, 0.2513, 0.3978], ["O", "4h", 0, 0.2046, 0.5], ["O", "4i", 0, 0, 0.387], ["O", "4j", 0.5, 0, 0.0762], ["O", "8l", 0, 0.2455, 0.0899], ["O", "8l", 0, 0.2976, 0.3079]]}}, "notes_on_the_results": {"notes": ["Through its 7 O, Ra shares edges with 6 Ra and 2 Ta, and corners with 2 Am and 4 Ta. Through its 12 O, Am1 shares faces with 4 Am and 8 Ta, and corners with 4 Am. Through its 12 O, Am2 shares faces with 4 Am and 8 Ta, and corners with 4 Ra and 4 Am. Through its 6 O, Ta shares faces with 4 Am, an edge with 1 Ra, and corners with 2 Ra and 5 Ta (Ta–O–Ta 152 to 169°).", "The relaxed crystal is itself among the listed phases, one built by analogy with a form of BaSrTa₂O₇.", "No value is given for the states at the Fermi level or the Sommerfeld coefficient, since the states vary too steeply with energy there for an average to describe them."]}, "run_times": {"relaxation_and_ground_state": ["r²SCAN single point (22 atoms, 36 k-points, spin-polarised): 1.7 min on 4 vCPUs (Intel Xeon).", "r²SCAN single point, 16 runs (spin-polarised): from 24 s (22 atoms, 135 k-points, light settings) to 9.8 min (44 atoms, 200 k-points) on 16 vCPUs, summing to 34 min.", "r²SCAN relaxation, 2 runs (spin-polarised): 6.2 min (22 atoms, 135 k-points, 9 steps) and 8.5 min (44 atoms, 60 k-points, 6 steps) on 16 vCPUs (Intel Xeon).", "r²SCAN single point with band energies (44 atoms, 200 k-points, bands at 112 k-points, spin-polarised): 11 min on 16 vCPUs (Intel Xeon).", "r²SCAN single point with density of states (44 atoms, 36 k-points, 288-point k-mesh for the density of states, spin-polarised): 2.1 min on 16 vCPUs (Intel Xeon).", "r²SCAN+SOC single point with density of states (44 atoms, 36 k-points, 288-point k-mesh for the density of states): 66 min on 16 vCPUs (Intel Xeon).", "Together these used 34 vCPU-hours."]}}